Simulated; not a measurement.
{"step": "CH3CHCH2* → CH2CHCH2* + H*", "face": "θ-CuAl₂(101)", "about": "Part of a network of reactions for the thermal atomic layer deposition of CuAl2 on itself. The slab was cut from the crystal at rev-vdW-DF2's lattice (a = 6.044, c = 4.870 Å), and is 6.3 Å thick, with its lowest 42% of atoms held and Al and Cu outermost. In rev-vdW-DF2 its surface energy is 20% above that of the lowest face that was tried, (001), at chemical potentials midway between those of the film's equilibria with its two neighbouring solids. In rev-vdW-DF2's tests of this slab with Cl, CO and an adatom, a finer k-mesh than the energies' moved an energy of adsorption by up to 0.03 eV (2.5%), a wider cell (where the site was the same) by 0.01 eV (1.1%), and more held layers by 0.11 eV (10.4%), where the percentages are of those energies' mean size. By rev-vdW-DF2's static energies this ending would take up more Al even at the film's Al-poor limit, so a lone fragment here binds to a face that would probably be partly covered. The film is taken to be this form of the crystal, though it may grow in another, or be amorphous.", "method": "Plane-wave PAW DFT in our DFT code. rev-vdW-DF2 made the structures and vibrations, from starts that learned potentials proposed, and r²SCAN+rVV10, optB88-vdW and RPBE are single points on those structures. optB88-vdW is close kin to rev-vdW-DF2, so their agreement shows little, and RPBE has no dispersion, so it binds large fragments too weakly. A star marks what is adsorbed. Each fragment is alone in its cell on a clean face, where a film that grows is crowded and rough. Energies are electronic, with no zero-point energy unless they say so. The slab is Al48Cu24, with its lowest 30 atoms held, in a cell of 1.41 nm² by 22.5 Å, with a dipole correction. Its k-mesh is 2×2 shifted for structures and 3×3 shifted for energies, which are extrapolated from a Gaussian smearing of 0.2 eV. Each energy had a search for lower electronic states. rev-vdW-DF2's also tested for a magnet, and the other methods have spin only where it found one. Wavenumbers are with the slab held still, so by the reduced mass the stretch of a bond to one of its atoms is too low, by up to about half where that atom is much the lighter. Reactants and products are each at their lowest found, and apart, from runs that aren't among those timed here. Free molecules and solids were relaxed in rev-vdW-DF2 too, in cells and meshes of their own, and each method has one cutoff for them and the slab. Atoms count as bonded within 1.22 times the sum of their covalent radii plus 0.1 Å, and hollows of different stacking aren't told apart.", "search": "The learned potential PET-MAD began 18 scans and 40 guesses with the bonds half made, and refined the lowest, which it also tried at 24 other places. Another learned potential climbed from 32 copies of the lowest tops. DFT tried 4 of the lowest paths, and a lower one may exist. Moves between sites and conformers are taken to be faster than the step. One calculator jumped between all these structures, which is the likely cause of any warning on its trajectory's energy.", "known_errors": ["Against 15 barriers of small molecules on Ru, Rh, Ir and NiAl, derived from measurements (three are those of functionals that match molecular beams, one of them RPBE), the mean absolute error was 0.41 eV (46% of the mean size) in rev-vdW-DF2, 0.50 (55%) in r²SCAN+rVV10, 0.35 (39%) in optB88-vdW and 0.16 (18%) in RPBE. On average rev-vdW-DF2 put the 7 from the gas 0.56 eV (77%) too low, the 5 splittings on the surface 0.29 eV (31%) too low and the 3 recombinations 0.28 eV (22%) too high. In rev-vdW-DF2, 29 differences between them of over 0.2 eV (0.87 on average) were 58% off, and 86% had the right sign. So rev-vdW-DF2 missed our pass mark (0.2 eV and 25%, with differences under 50% off and 85% right in sign). RPBE met it. Trends between faces are barely tested. No measured case had a halogen, a precursor or a large ligand, or was on Mo or a silicide.", "A random 162 steps were searched again on PET-MAD alone, about three times as hard and from another seed. In rev-vdW-DF2 its top was over 0.1 eV lower (about 14% of a typical barrier) in 24, and that much higher in 11. Only 10 of the lower ones were converged saddles that lead to the products, and those were at most 0.5 eV lower.", "As a test of the program alone, VASP made r²SCAN+rVV10 single points on the same structures for 1099 steps of smaller fragments without spin. Its barriers differed from our DFT code's by a mean 0.004 eV (0.6% of their mean size), and by at most 0.03."], "outcome": "The top is a saddle that was converged on DFT's forces, with a negative curvature along its mode. DFT relaxations from its two sides gave the structures before and after it. Those could stop at 0.05 eV/Å, so either may be a shelf and no true minimum.", "top_above_the_reactants_eV": {"rev-vdW-DF2": 0.7, "r²SCAN+rVV10": 0.6, "optB88-vdW": 0.75, "RPBE": 0.59, "range": "0.16 eV, 24% of their mean size (0.15 eV without RPBE)"}, "top_above_the_free_molecule_eV": {"rev-vdW-DF2": 0.28, "r²SCAN+rVV10": 0.12, "optB88-vdW": 0.28, "RPBE": 0.93, "range": "0.81 eV, 201% of their mean size (0.16 eV without RPBE)", "signs": "agree"}, "reaction_energy_eV": {"rev-vdW-DF2": -0.01, "r²SCAN+rVV10": -0.22, "optB88-vdW": 0.04, "RPBE": 0.01, "range": "0.26 eV, of values near zero (0.26 eV without RPBE)", "signs": "differ"}, "rates": {"about": "By transition-state theory, at kT/h over the highest in free energy of the top and the two sides, with no tunnelling, diffusion or count of equivalent paths. Where two fragments meet, a constant is per site, and is to be multiplied by both coverages. The adsorbate's atoms vibrate harmonically on a rigid slab, with imaginary modes and those under 50 cm⁻¹ raised to that, which understates the entropy of what is loosely bound.", "°C": [200, 300, 400], "forward": {"rev-vdW-DF2_zero_point_change_to_the_top_eV": -0.15, "rev-vdW-DF2_prefactor_over_the_top_at_300_°C_per_s": "1.8e+13", "log10_rate_constant_per_s": {"rev-vdW-DF2": [7.4, 8.5, 9.3], "r²SCAN+rVV10": [8.3, 9.3, 9.9], "optB88-vdW": [6.8, 8.0, 8.8], "RPBE": [8.5, 9.4, 10.1], "range": [1.7, 1.4, 1.3], "range_without_RPBE": [1.5, 1.3, 1.1]}}, "backward": {"rev-vdW-DF2_zero_point_change_to_the_top_eV": -0.06, "rev-vdW-DF2_prefactor_over_the_top_at_300_°C_per_s": "1.9e+13", "log10_rate_constant_per_s": {"rev-vdW-DF2": [6.3, 7.5, 8.4], "r²SCAN+rVV10": [5.0, 6.5, 7.6], "optB88-vdW": [6.2, 7.5, 8.4], "RPBE": [7.7, 8.7, 9.5], "range": [2.7, 2.2, 1.9], "range_without_RPBE": [1.3, 1.0, 0.8]}}, "from_the_gas": {"about": "Of an ideal gas that is trapped at every collision, and then either leaves or takes this step, on 15 sites a nm².", "collisions_per_site_and_s_at_10_Pa": [12000.0, 11000.0, 10000.0], "log10_chance_per_collision": {"rev-vdW-DF2": [-5.9, -5.5, -5.1], "r²SCAN+rVV10": [-4.1, -4.0, -3.9], "optB88-vdW": [-5.8, -5.4, -5.1], "RPBE": [-12.8, -11.2, -10.0], "range": [8.7, 7.2, 6.1], "range_without_RPBE": [1.8, 1.5, 1.2]}}}, "in_rev-vdW-DF2": {"apart": {"CH3CHCH2*": "C to 1 Al (×2)", "CH2CHCH2*": "C to 1 Cu; C to 1 Al", "H*": "H to 1 Al and 1 Cu"}, "along_the_path": {"before": {"eV_against_the_top_on_the_structures_mesh": -0.61, "parting_C6–H9_Å": 1.11, "bonded": "no bond to the slab"}, "top": {"eV_against_the_top_on_the_structures_mesh": 0.0, "parting_C6–H9_Å": 1.76, "bonded": "C to 1 Al; H to 1 Cu"}, "after": {"eV_against_the_top_on_the_structures_mesh": -0.45, "parting_C6–H9_Å": 3.21, "bonded": "C to 1 Al; H to 1 Al and 1 Cu"}}, "at_the_top": {"bonds_to_the_slab_Å": {"C1–Al(s)": [2.1], "H9–Cu(s)": [1.61]}, "own_bonds_Å": {"C1–H2": 1.1, "C1–H3": 1.1, "C1–C4": 1.45, "C4–H5": 1.1, "C4–C6": 1.37, "C6–H7": 1.09, "C6–H8": 1.09}, "bader_charge_e": -0.6, "bader_charges_e": {"C1": -0.54, "H2": 0.02, "H3": 0.02, "C4": -0.01, "H5": 0.02, "C6": -0.07, "H7": 0.03, "H8": 0.03, "H9": -0.09}, "work_function_eV": {"clean": 4.6, "with_it": 4.39}, "d_band_centre_of_the_bonded_atoms_when_clean_eV": -3.3, "largest_move_of_a_slab_atom_Å": 0.14, "wavenumbers_cm-1": "340i 30 78 92 247 314 403 430 538 663 699 756 940 945 970 1011 1149 1199 1282 1382 1427 1560 2946 3020 3037 3039 3129", "structure_Å": "C1 0.00 0.00 2.02; H2 0.85 0.70 2.08; H3 0.34 -1.03 2.18; C4 -1.17 0.39 2.77; H5 -1.89 -0.40 3.01; C6 -1.56 1.69 2.96; H7 -0.84 2.51 2.84; H8 -2.48 1.93 3.49; H9 -2.05 2.01 1.30; Al(s) -0.49 0.19 -0.01; Cu(s) -2.13 2.01 -0.31"}}, "notes": ["In RPBE the reactant lies above the free molecule at this structure, so that method's rates here mean little.", "No barrier was sought between the gas and its adsorbed state."], "doubts": ["Some of these results are doubtful; see the notes after them."], "notes_on_the_results": {"doubts": ["CH2CHCH2* moves an atom of the slab by 0.8 Å, so it doesn't simply lie on the face as that was cut."]}, "run_times": ["a search for a fragment's poses with the learned potential PET-MAD (81 atoms): 365 s on 16 vCPUs (AMD EPYC).", "a search for a step's saddles with the learned potential PET-MAD (81 atoms): 796 s on 16 vCPUs (AMD EPYC).", "rev-vdW-DF2 search for a saddle and its ends in our DFT code, with the learned potential PET-MAD choosing the steps, 2 runs (81 atoms): 566 to 767 s each on 16 vCPUs (AMD EPYC, Intel Xeon).", "rev-vdW-DF2 relaxation of a slab in our DFT code (72 atoms): 53 s on 16 vCPUs (Intel Xeon).", "rev-vdW-DF2 single point on a slab in our DFT code, with a search for lower electronic states, 3 runs (72 to 81 atoms): 18 to 276 s each on 16 vCPUs (AMD EPYC, Intel Xeon).", "r²SCAN+rVV10 single point on a slab in our DFT code, with a search for lower electronic states, 2 runs (72 to 81 atoms): 135 to 152 s each on 16 vCPUs (AMD EPYC, Intel Xeon).", "optB88-vdW single point on a slab in our DFT code, with a search for lower electronic states, 2 runs (72 to 81 atoms): 28 to 94 s each on 16 vCPUs (AMD EPYC, Intel Xeon).", "RPBE single point on a slab in our DFT code, with a search for lower electronic states, 2 runs (72 to 81 atoms): 21 to 59 s each on 16 vCPUs (AMD EPYC, Intel Xeon).", "searches for saddles and their ends with a learned potential, and not DFT (81 atoms): 22 s on one shared H100.", "rev-vdW-DF2 force constants of an adsorbate by finite differences in our DFT code, 2 runs (81 atoms): 274 to 795 s each on 16 vCPUs (AMD EPYC, Intel Xeon)."]}